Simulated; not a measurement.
{"material": "CuS2", "space_group": "Pa-3 (205)", "method": "Plane-wave PAW DFT in our DFT code, on a perfect, fully ordered crystal, which may really be disordered, or stable only at another pressure or temperature. The main method, r²SCAN, relaxed it at 0 K within its space group, and searched its primitive cell for a lower electronic or magnetic state. Its Fermi surface is in r²SCAN, PBEsol, LAK (the meta-GGA of Lebeda, Aschebrock and Kümmel) and HSE06, all from that structure and any moments, with no further search. Spin–orbit coupling is left out unless it's named. The interpolated bands were cut into sheets at a row of energies, for a thermal mean at 295 K, and Chambers's formula was summed over the electrons' semiclassical orbits on them, without magnetic breakdown. Except in any section on phonons, the scattering isn't calculated. Every state is assumed to have either the same mean free path λ or the same relaxation time, whose size then cancels from the weak-field Hall coefficient.", "definitions": "The Hall tensor R is that of E = (R B) × J, and is negative for electrons. Its mean is a third of its trace. The Hall density is 1/|eR|, from that mean, and counts the carriers only for a single round pocket. ρλ is the resistivity times an equal path, and its mean is that of the mean conductivity. The Hall mobility is the size of the mean R over the mean resistivity, so in an anisotropic metal it mixes directions. It's left out where the anisotropy is extreme, or puts it above the mobility for every choice of axes. The ballistic conductance is per area of the named plane. x lies along a, y in the plane of a and b, and z at right angles to both.", "tests": "Our tests, as shares of a Hall tensor's largest component (or of 0.5e-10 m³/C, if that is more), for assumed scattering: in the main method, finer meshes and sheets moved about 4,000 metals' tensors at 0 K by a median 0.3%, about one in 100 by over 10%, and the worst by 56%. Our own sum over the triangles stands in for the orbits where the usual sheets failed, where ρλ differs over tenfold between directions, or where the tensors at 0 and 295 K lie very far apart. In PBEsol, VASP with BoltzTraP2 repeated 131 cells of up to 8 atoms within a median 2.5% for equal paths and 5% for equal times, though a tenth were over about 20% off, and the worst 73%. The finer settings moved the mean transverse magnetoresistance at 100 T nm by a median 0.3% of itself and up to 20%, where it's over 0.001%. HSE06's k-mesh is twice as coarse as the others', and neither it nor the phonons' meshes were tested.", "lab_check": "Our Hall coefficients missed their lab check, which was fixed beforehand for equal paths. In 15 nonmagnetic compounds at room temperature, two of them silicides and none an aluminide, the main method's differed from the measured ones by a median 59%, with one sign wrong, and 5 of 14 elements' signs were wrong too. For equal times the compounds' differed by 57%, with no sign wrong. With the phonons' own scattering they differed by 39%, with no sign wrong, in the 14 that gave a value. Most of the measurements are of films or were read off figures, and three doubtful ones were left out. Other studies of three of our worst misses, which we looked for only afterwards, differ from those used by up to tenfold and lie nearer to ours, so these figures may overstate our errors up to twofold.", "series": ["The Cu–S system: Hall coefficients", "Crystals in Pa-3 with 4 Cu and 8 X in the primitive cell: Hall coefficients"], "doubts": ["Some of these results are doubtful; see the notes after them."], "with_the_phonons'_scattering": "Its phonons weren't calculated, so its stability is unchecked too.", "Hall_coefficient_at_295_K_for_assumed_scattering_1e-10_m3_C": {"r²SCAN": {"equal_mean_free_paths": 1.95, "equal_relaxation_times": 2.81}, "PBEsol": {"equal_mean_free_paths": 1.95, "equal_relaxation_times": 2.81}, "LAK": {"equal_mean_free_paths": 1.96, "equal_relaxation_times": 2.8}, "HSE06": {"equal_mean_free_paths": 1.95, "equal_relaxation_times": 2.69}}, "its_mean_for_equal_paths": {"sign": "All 4 methods with a value have it positive, though they share that assumption.", "range_across_methods_1e-10_m3_C": 0.01, "as_percent_of_their_mean_size": 0.51}, "from_that_mean": {"r²SCAN": {"sign": "as of holes", "Hall_density_1e22_per_cm3": 3.19, "Hall_density_per_atom": 0.515, "Hall_mobility_for_each_nm_of_path_cm2_V_s": 1.51}, "PBEsol": {"sign": "as of holes", "Hall_density_1e22_per_cm3": 3.2, "Hall_density_per_atom": 0.516, "Hall_mobility_for_each_nm_of_path_cm2_V_s": 1.51}, "LAK": {"sign": "as of holes", "Hall_density_1e22_per_cm3": 3.19, "Hall_density_per_atom": 0.515, "Hall_mobility_for_each_nm_of_path_cm2_V_s": 1.51}, "HSE06": {"sign": "as of holes", "Hall_density_1e22_per_cm3": 3.21, "Hall_density_per_atom": 0.517, "Hall_mobility_for_each_nm_of_path_cm2_V_s": 1.51}}, "by_band_in_r²SCAN_for_equal_paths": {"about": "The bands near the Fermi level, upwards in energy, but for those with next to no part. Two that a screw axis sticks together on a face of the zone count as one.", "bands": [{"percent_of_the_conductivity": 13.6, "part_of_the_mean_Hall_coefficient_1e-10_m3_C": 0.766}, {"percent_of_the_conductivity": 41.0, "part_of_the_mean_Hall_coefficient_1e-10_m3_C": 1.85}, {"percent_of_the_conductivity": 45.4, "part_of_the_mean_Hall_coefficient_1e-10_m3_C": -0.664}]}, "magnetoresistance": {"about": "The rise of the resistivity in a field, in % and to no finer than 0.001, for equal paths. It depends only on the field times the path. A mean is over fields and currents along x, y and z. These values have no lab check.", "transverse_mean": {"r²SCAN": {"100 T nm": 0.62, "1000 T nm": 18.0}, "PBEsol": {"100 T nm": 0.63, "1000 T nm": 19.0}, "LAK": {"100 T nm": 0.6, "1000 T nm": 18.0}, "HSE06": {"100 T nm": 0.62, "1000 T nm": 18.0}}, "longitudinal_mean": {"r²SCAN": {"100 T nm": 0.19, "1000 T nm": 2.8}, "PBEsol": {"100 T nm": 0.21, "1000 T nm": 3.1}, "LAK": {"100 T nm": 0.17, "1000 T nm": 2.7}, "HSE06": {"100 T nm": 0.18, "1000 T nm": 2.7}}}, "Fermi_surface": {"r²SCAN": {"rho_lambda_1e-16_ohm_m2": 12.9, "mean_speed_1e5_m_s": 5.1, "ballistic_conductance_1e15_S_m2": {"(001)": 0.544, "(110)": 0.579, "(111)": 0.608}}, "PBEsol": {"rho_lambda_1e-16_ohm_m2": 12.9, "mean_speed_1e5_m_s": 5.03, "ballistic_conductance_1e15_S_m2": {"(001)": 0.546, "(110)": 0.579, "(111)": 0.608}}, "LAK": {"rho_lambda_1e-16_ohm_m2": 12.9, "mean_speed_1e5_m_s": 4.95, "ballistic_conductance_1e15_S_m2": {"(001)": 0.543, "(110)": 0.579, "(111)": 0.606}}, "HSE06": {"rho_lambda_1e-16_ohm_m2": 12.9, "mean_speed_1e5_m_s": 6.22, "ballistic_conductance_1e15_S_m2": {"(001)": 0.54, "(110)": 0.58, "(111)": 0.607}}}, "at_0_K": {"Hall_coefficient_1e-10_m3_C": {"r²SCAN": {"equal_mean_free_paths": 1.95, "equal_relaxation_times": 2.81}}, "largest_change_of_a_component_with_finer_meshes_and_sheets_in_r²SCAN": {"equal_mean_free_paths": {"1e-10_m3_C": 0.002, "percent_of_the_largest_component": 0.1}, "equal_relaxation_times": {"1e-10_m3_C": 0.001, "percent_of_the_largest_component": 0.0}}}, "copper_calculated_likewise": {"Hall_coefficient_at_295_K_1e-10_m3_C": {"with_the_phonons'_scattering": {"r²SCAN": -0.399, "PBEsol": -0.389, "RPBE": -0.477}, "equal_mean_free_paths": {"r²SCAN": -0.357, "PBEsol": -0.358, "LAK": -0.35, "HSE06": -0.375}, "equal_relaxation_times": {"r²SCAN": -0.452, "PBEsol": -0.453, "LAK": -0.444, "HSE06": -0.472}}, "transverse_magnetoresistance_at_100_T_nm_percent": {"r²SCAN": 0.027, "PBEsol": 0.027, "LAK": 0.027, "HSE06": 0.028}}, "structure_in_r²SCAN": {"conventional_cell": {"lengths_A": [5.7838, 5.7838, 5.7838], "angles_deg": [90.0, 90.0, 90.0]}, "primitive_vectors_A": [[5.7838, 0.0, 0.0], [0.0, 5.7838, 0.0], [0.0, 0.0, 5.7838]], "fractional_sites": [["Cu", 0.0, 0.0, 0.0], ["Cu", 0.5, 0.0, 0.5], ["Cu", 0.0, 0.5, 0.5], ["Cu", 0.5, 0.5, 0.0], ["S", 0.399, 0.399, 0.399], ["S", 0.101, 0.601, 0.899], ["S", 0.601, 0.899, 0.101], ["S", 0.899, 0.101, 0.601], ["S", 0.601, 0.601, 0.601], ["S", 0.899, 0.399, 0.101], ["S", 0.399, 0.101, 0.899], ["S", 0.101, 0.899, 0.399]]}, "notes_on_the_results": {"doubts": ["In HSE06 the program warned of a possible lower state, with a gap or unpaired spins, though true metals can get that warning too. None was searched for."]}, "run_times": ["r²SCAN relaxation of the crystal, with a search for lower electronic states, in our DFT code (12 atoms): 114 s on 32 vCPUs (AMD EPYC).", "r²SCAN Fermi sheets at 295 K, with their orbits in a magnetic field, in our DFT code (12 atoms): 202 s on 16 vCPUs (AMD EPYC).", "r²SCAN Fermi sheets at 0 K, with their orbits in a magnetic field, in our DFT code, 2 runs (12 atoms): 36 to 66 s each on 16 vCPUs (AMD EPYC, Intel Xeon).", "PBEsol Fermi sheets at 295 K, with their orbits in a magnetic field, in our DFT code (12 atoms): 158 s on 16 vCPUs (Intel Xeon).", "LAK Fermi sheets at 295 K, with their orbits in a magnetic field, in our DFT code (12 atoms): 111 s on 16 vCPUs (AMD EPYC).", "HSE06 Fermi sheets at 295 K, with their orbits in a magnetic field, in our DFT code (12 atoms): 175 s on 16 vCPUs (AMD EPYC)."]}